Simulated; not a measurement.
{"formula": "Sr3LaZnRuO8", "space_group": "Amm2", "property": "infrared spectrum", "method": {"name": "r²SCAN, from the harmonic vibrations at Γ and the Born charges, with those charges from Berry phases, and with the electronic permittivity in HSE06", "program": "dft", "known_error": "In our tests of r²SCAN on 200 measured infrared and Raman lines of 41 crystals, half of the frequencies were within 1.6% and nine in ten within 7%, soft ones worst, but no intensity was compared with a measurement; none of those tests was on a magnet."}, "notes": ["In our tests HSE06's electronic permittivity was 5% below the measured one in MnO, and 7 to 25% below PBEsol+U's in four oxides.", "By symmetry, the optical modes are 3A2, seen in Raman spectra alone; and 12A1 + 12B1 + 12B2, seen in both Raman and infrared spectra.", "Only a few kinds of bond are examined in naming a mode's motion, so it may also stretch others.", "The magnetic order has less symmetry than the atoms, and the modes are averaged over its domains, so any splitting that it causes is left out.", "The lines are at their harmonic, transverse frequencies, and a negative one is imaginary. Stability away from Γ wasn't calculated. Intensities are areas, averaged over directions and for a mole of the formula as it's written. A relative one has the largest as 100, and is null where symmetry forbids the line. Brackets give the direction of the field that is absorbed. Only the main shares of the kinetic energy are given.", "The remaining notes are on the crystal's structure and ground state.", "r²SCAN can choose the wrong magnetic order, or give one to a crystal that really has none."], "caution": "Some of these results are doubtful; see the notes after them.", "structure": {"cell": {"a": 5.56, "b": 5.541, "c": 12.577}, "sites": [["Sr", "2a", 0, 0, 0], ["Sr", "2a", 0, 0, 0.2842], ["Sr", "2b", 0.5, 0, 0.4975], ["La", "2b", 0.5, 0, 0.7844], ["Zn", "2b", 0.5, 0, 0.1411], ["Ru", "2a", 0, 0, 0.6394], ["O", "2a", 0, 0, 0.4828], ["O", "2a", 0, 0, 0.8019], ["O", "2b", 0.5, 0, 0.3087], ["O", "2b", 0.5, 0, 0.9638], ["O", "8f", 0.2454, 0.2427, 0.643]], "relaxed_in": "r²SCAN", "starting_structure": "a calculated one from the Materials Project"}, "values": {"infrared_active_lines": 36, "strongest_line_cm-1": null, "as_calculated_for_the_unstable_structure": {"strongest_line_cm-1": 313, "its_intensity_km_per_mol": 2073, "total_intensity_km_per_mol": 12702, "highest_polar_longitudinal_frequency_cm-1": 771, "lines": [{"frequency_cm-1": -96, "symmetry": "B2 (∥ b)", "relative_intensity": 28, "raman_active": true, "kinetic_energy": "O 55%, La 42%"}, {"frequency_cm-1": -38, "symmetry": "B1 (∥ a)", "relative_intensity": 0, "raman_active": true, "kinetic_energy": "O 72%, Sr 20%"}, {"frequency_cm-1": 92, "symmetry": "B1 (∥ a)", "relative_intensity": 0, "raman_active": true, "kinetic_energy": "Sr 58%, La 34%"}, {"frequency_cm-1": 103, "symmetry": "B2 (∥ b)", "relative_intensity": 4, "raman_active": true, "kinetic_energy": "Sr 82%"}, {"frequency_cm-1": 106, "symmetry": "B1 (∥ a)", "relative_intensity": 15, "raman_active": true, "kinetic_energy": "Sr 73%, O 20%"}, {"frequency_cm-1": 115, "symmetry": "B2 (∥ b)", "relative_intensity": 1, "raman_active": true, "kinetic_energy": "Sr 77%"}, {"frequency_cm-1": 117, "symmetry": "A2", "relative_intensity": null, "raman_active": true, "kinetic_energy": "O 100%"}, {"frequency_cm-1": 125, "symmetry": "A1 (∥ c)", "relative_intensity": 4, "raman_active": true, "kinetic_energy": "Zn 42%, Sr 38%"}, {"frequency_cm-1": 137, "symmetry": "B2 (∥ b)", "relative_intensity": 26, "raman_active": true, "kinetic_energy": "Sr 61%, O 24%"}, {"frequency_cm-1": 138, "symmetry": "B1 (∥ a)", "relative_intensity": 18, "raman_active": true, "kinetic_energy": "O 31%, La 27%, Sr 25%"}, {"frequency_cm-1": 140, "symmetry": "B1 (∥ a)", "relative_intensity": 4, "raman_active": true, "kinetic_energy": "Sr 73%, O 18%"}, {"frequency_cm-1": 146, "symmetry": "A1 (∥ c)", "relative_intensity": 5, "raman_active": true, "kinetic_energy": "Zn 43%, La 31%, Sr 22%"}, {"frequency_cm-1": 168, "symmetry": "B2 (∥ b)", "relative_intensity": 0, "raman_active": true, "kinetic_energy": "O 42%, Ru 29%, La 15%"}, {"frequency_cm-1": 168, "symmetry": "A1 (∥ c)", "relative_intensity": 3, "raman_active": true, "kinetic_energy": "Sr 88%"}, {"frequency_cm-1": 190, "symmetry": "A1 (∥ c)", "relative_intensity": 25, "raman_active": true, "kinetic_energy": "Sr 38%, Ru 38%, O 20%"}, {"frequency_cm-1": 193, "symmetry": "B2 (∥ b)", "relative_intensity": 0, "raman_active": true, "kinetic_energy": "O 77%, Sr 21%"}, {"frequency_cm-1": 211, "symmetry": "A1 (∥ c)", "relative_intensity": 0, "raman_active": true, "kinetic_energy": "Sr 74%, La 25%"}, {"frequency_cm-1": 220, "symmetry": "B1 (∥ a)", "relative_intensity": 25, "raman_active": true, "kinetic_energy": "O 67%, Zn 16%"}, {"frequency_cm-1": 226, "symmetry": "B1 (∥ a)", "relative_intensity": 1, "raman_active": true, "kinetic_energy": "O 90%"}, {"frequency_cm-1": 239, "symmetry": "B2 (∥ b)", "relative_intensity": 27, "raman_active": true, "kinetic_energy": "Zn 61%, O 35%"}, {"frequency_cm-1": 240, "symmetry": "B1 (∥ a)", "relative_intensity": 14, "raman_active": true, "kinetic_energy": "Zn 46%, O 44%"}, {"frequency_cm-1": 246, "symmetry": "B2 (∥ b)", "relative_intensity": 0, "raman_active": true, "kinetic_energy": "O 88%"}, {"frequency_cm-1": 267, "symmetry": "A2", "relative_intensity": null, "raman_active": true, "kinetic_energy": "O 100%"}, {"frequency_cm-1": 270, "symmetry": "B2 (∥ b)", "relative_intensity": 15, "raman_active": true, "kinetic_energy": "O 91%"}, {"frequency_cm-1": 292, "symmetry": "B1 (∥ a)", "relative_intensity": 30, "raman_active": true, "kinetic_energy": "O 93%"}, {"frequency_cm-1": 313, "symmetry": "A1 (∥ c)", "relative_intensity": 100, "raman_active": true, "kinetic_energy": "O 67%, Ru 29%"}, {"frequency_cm-1": 348, "symmetry": "B1 (∥ a)", "relative_intensity": 0, "raman_active": true, "kinetic_energy": "O 96%"}, {"frequency_cm-1": 362, "symmetry": "B2 (∥ b)", "relative_intensity": 0, "raman_active": true, "kinetic_energy": "O 99%"}, {"frequency_cm-1": 371, "symmetry": "B2 (∥ b)", "relative_intensity": 15, "raman_active": true, "kinetic_energy": "O 53%, Ru 37%"}, {"frequency_cm-1": 374, "symmetry": "B1 (∥ a)", "relative_intensity": 12, "raman_active": true, "kinetic_energy": "O 55%, Ru 34%"}, {"frequency_cm-1": 400, "symmetry": "A1 (∥ c)", "relative_intensity": 1, "raman_active": true, "kinetic_energy": "O 97%"}, {"frequency_cm-1": 453, "symmetry": "A1 (∥ c)", "relative_intensity": 0, "raman_active": true, "kinetic_energy": "O 98%"}, {"frequency_cm-1": 469, "symmetry": "A1 (∥ c)", "relative_intensity": 21, "raman_active": true, "kinetic_energy": "O 93%", "motion": "stretches Ru–O"}, {"frequency_cm-1": 479, "symmetry": "A1 (∥ c)", "relative_intensity": 41, "raman_active": true, "kinetic_energy": "O 98%"}, {"frequency_cm-1": 559, "symmetry": "A1 (∥ c)", "relative_intensity": 10, "raman_active": true, "kinetic_energy": "O 98%", "motion": "stretches Ru–O"}, {"frequency_cm-1": 609, "symmetry": "A2", "relative_intensity": null, "raman_active": true, "kinetic_energy": "O 100%", "motion": "stretches Ru–O and Zn–O"}, {"frequency_cm-1": 656, "symmetry": "B2 (∥ b)", "relative_intensity": 78, "raman_active": true, "kinetic_energy": "O 88%", "motion": "stretches Ru–O and Zn–O"}, {"frequency_cm-1": 659, "symmetry": "B1 (∥ a)", "relative_intensity": 84, "raman_active": true, "kinetic_energy": "O 88%", "motion": "stretches Ru–O and Zn–O"}, {"frequency_cm-1": 771, "symmetry": "A1 (∥ c)", "relative_intensity": 0, "raman_active": true, "kinetic_energy": "O 100%", "motion": "stretches Ru–O and Zn–O"}]}}, "ground_state": {"method": "r²SCAN", "program": "dft", "energy_above_hull_meV_per_atom": 5, "magnetic_order": "antiferromagnetic"}, "notes_on_the_results": {"notes": ["The second strongest line, at 659 cm⁻¹, is 84% as strong as the strongest, so a small error could make them change places. No line or strength counts as a value, since the structure is unstable.", "The Born charges, as means over directions and each element's atoms, are 2.50 for Sr, 4.03 for La, 2.97 for Zn, 5.51 for Ru and −2.50 for O. A line's dipole needn't follow from the mean Born charges, since their principal values run from 1.96 to 2.83 for Sr and from −3.96 to −1.55 for O.", "An imaginary frequency means that in r²SCAN the crystal would distort along that vibration. Moving the atoms along the vibration at 96i cm⁻¹ would lower the space group to Pm.", "The remaining notes are on the crystal's structure and ground state.", "Without a U, the gap in r²SCAN of a compound with moments on an open d shell can be several times too narrow.", "The ground state leaves out spin–orbit coupling, which is strong on Ru, and can change or remove the moments, and with them the order and any gap."]}, "run_times": {"this_property": ["r²SCAN finite-difference Γ-point phonons with their ground state (28 atoms, 36 k-points, spin-polarised): 11 min on 16 vCPUs (AMD EPYC).", "r²SCAN single point with Berry-phase polarisation, 53 runs (28 atoms, 80 k-points, spin-polarised): 30 to 72 s each on 16 vCPUs (AMD EPYC), summing to 42 min.", "HSE06 single point (28 atoms, 12 k-points, spin-polarised): 44 s on 16 vCPUs (AMD EPYC).", "HSE06 DFPT permittivity and Born charges with their ground state (28 atoms, 12 k-points, further k-points of its own for the field's response, spin-polarised): 8.4 min on 32 vCPUs (AMD EPYC).", "Together these used 19 vCPU-hours."]}}